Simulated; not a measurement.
{"material": "amorphous AlSmO₃ on Si", "family": "amorphous insulators on silicon, germanium and other cubic channels", "design": {"channel": "Si", "host": "Al", "guest": "Sm", "share": 0.5, "nitrogen": 0}, "what": "one periodic stack of amorphous AlSmO₃ and Si(001), with two interfaces", "formula": "Al24Sm24O88Si88", "method": "A stack is periodic, with two abrupt interfaces on Si(001), and has no native oxide, interlayer, hydrogen or fixed charge. The insulator has just enough extra anions to take the electrons of the faces' cut bonds. The insulator was melted and quenched between the faces by the learned potential PET-MAD, with every mass set to 25 u, under restraints that keep the channel whole, its back bonds free of anions, the anions apart and the film unpolarised. Then r²SCAN relaxed it for up to about eight steps at one k-point, with the channel's inner planes held, and lined up the two sides by the potentials at their atoms. The insulator's edges are medians over 6 cells of the glass alone, which PET-MAD quenched and r²SCAN relaxed. They are from PBE0 with 1/ε∞ of exact exchange, in one snapshot of PET-MAD's zero-point and 300 K vibrations. The channel's edges are HSE06's at r²SCAN's lattice, with the valence edge raised as spin–orbit coupling raises r²SCAN's. The code is our DFT code, but for the channel's lattice and spin–orbit shift and the glass's ε∞, which are VASP's.", "check_against_measurements": {"summary": "This method failed its check, against internal photoemission from one group on 12 channels and photoemission from seven groups on silicon. Between channels, a change in the insulator's conduction edge over the channel's valence edge was 0.68 eV off (root mean square), where 0.5 was allowed and predicting no change gives 0.70. A change of insulator was 0.69 eV off for electrons, against 0.64, and 0.87 for holes, against 0.92. Without silica, both were about twice as far off as predicting no change. Against internal photoemission, the conduction edges of insulators other than silica lay 0.5 eV too low on silicon, on average, and 0.5 eV too high on germanium. Barriers for holes were 0.7 eV too high on average, and Al₂O₃'s and HfO₂'s on silicon 0.9 to 2.3 eV too high. Nine of the alloy channels weren't compared, SiGe among them. The channel's gap, which the barrier for electrons subtracts, is unchecked, as are the density, the permittivity and the bonds.", "properties": {}}, "known_limit": "Where our DFT code holds a lanthanide's 4f shell in the core, it uses pslibrary's PAW files with an added f projector. That projector was set by agreement with VASP, so a repeat in VASP isn't wholly independent.", "caveats": ["The potential feels no long-range field, and it sets where the ions near the interface end up, and so the interface's dipole. Melting eight pairs again in r²SCAN moved their mean barriers by up to 0.7 eV, and the standard errors leave that out.", "A stack has a gap if r²SCAN gives it over 0.3 eV at its one k-point. The others are averaged in, and the mean is unsound if they are the majority.", "The learned potential treated Sm as Y. DFT has Sm with its 4f shell in the core, so the edges leave out any 4f levels.", "By our own rule, a cell is partly crystallised if its cations' strongest Bragg peak is over half a perfect crystal's. Glassy ones have 0.15 to 0.4 of it, and some lie between.", "The hybrid's gaps of these glasses can miss those of real films by about 2 eV either way. Silica's is 9.9 eV against a measured 8.9 (Afanas'ev and Stesmans, 2000)."], "against_photoemission": "This very pair wasn't compared. In the check's Al₂O₃ on Si, the insulator's conduction edge over the channel's valence edge is 1.37 eV below the median of 4 series of measurements (whose values span 0.6 eV), and the barrier for holes is 1.87 eV above the median of 6 series of measurements (whose values span 1.0 eV). In the check's Al₂Hf₂O₇ on Si, the insulator's conduction edge over the channel's valence edge is 0.76 eV below one group's measured value, and the barrier for holes is 1.77 eV above one group's measured value. In the check's AlLaO₃ on Si, the insulator's conduction edge over the channel's valence edge is within 0.1 eV of one group's measured value, and the barrier for holes is 0.36 eV above what follows from that group's gap of the insulator. This design may miss by another amount.", "this_stack": {"electron_barrier_ev": 1.967, "hole_barrier_ev": 3.144, "r2scan_gap_at_one_k_point_ev": 1.18}, "mean_of_all_stacks": {"electron_barrier_ev": 2.06, "hole_barrier_ev": 3.05, "percent_with_a_gap": 90.0}, "partly_crystallised": false, "strongest_bragg_peak_of_the_cations": 0.158, "mean_atom_of_the_channel_faces": {"bonds_to_insulator_anions": 2.0, "bonds_to_insulator_cations": 0.0, "bonds_along_the_face": 0.0, "share_with_under_four_bonds": 0.0}, "largest_force_left_ev_angstrom": 0.633, "quench_ps": 13.8, "structure_from_learned_potential": {"lattice_angstrom": [[10.88, 0.0, 0.0], [0.0, 10.88, 0.0], [0.0, 0.0, 31.37]], "sites_fractional": [["Si", 0.9778, 0.9805, 0.4351], ["Si", 0.2766, 0.2742, 0.4354], ["Si", 0.9756, 0.4791, 0.4336], ["Si", 0.2613, 0.766, 0.439], ["Si", 0.4759, 0.971, 0.4384], ["Si", 0.7633, 0.2642, 0.4307], ["Si", 0.4879, 0.4731, 0.4322], ["Si", 0.7672, 0.7743, 0.4294], ["Si", 0.1273, 0.3755, 0.3924], ["Si", 0.3767, 0.1228, 0.3941], ["Si", 0.1224, 0.8712, 0.3929], ["Si", 0.3735, 0.6248, 0.3944], ["Si", 0.6221, 0.3686, 0.3871], ["Si", 0.875, 0.1213, 0.3903], ["Si", 0.6187, 0.8775, 0.39], ["Si", 0.8751, 0.6251, 0.3902], ["Si", 0.0022, 0.2492, 0.3479], ["Si", 0.2478, 0.0, 0.3492], ["Si", 0.0016, 0.7494, 0.3472], ["Si", 0.2495, 0.5029, 0.3484], ["Si", 0.497, 0.2425, 0.3465], ["Si", 0.7471, 0.0008, 0.3468], ["Si", 0.4971, 0.7461, 0.3479], ["Si", 0.748, 0.5006, 0.3467], ["Si", 0.125, 0.125, 0.3035], ["Si", 0.375, 0.375, 0.3035], ["Si", 0.125, 0.625, 0.3035], ["Si", 0.375, 0.875, 0.3035], ["Si", 0.625, 0.125, 0.3035], ["Si", 0.875, 0.375, 0.3035], ["Si", 0.625, 0.625, 0.3035], ["Si", 0.875, 0.875, 0.3035], ["Si", 0.0, 0.0, 0.2601], ["Si", 0.25, 0.25, 0.2601], ["Si", 0.0, 0.5, 0.2601], ["Si", 0.25, 0.75, 0.2601], ["Si", 0.5, 0.0, 0.2601], ["Si", 0.75, 0.25, 0.2601], ["Si", 0.5, 0.5, 0.2601], ["Si", 0.75, 0.75, 0.2601], ["Si", 0.125, 0.375, 0.2168], ["Si", 0.375, 0.125, 0.2168], ["Si", 0.125, 0.875, 0.2168], ["Si", 0.375, 0.625, 0.2168], ["Si", 0.625, 0.375, 0.2168], ["Si", 0.875, 0.125, 0.2168], ["Si", 0.625, 0.875, 0.2168], ["Si", 0.875, 0.625, 0.2168], ["Si", 0.0, 0.25, 0.1734], ["Si", 0.25, 0.0, 0.1734], ["Si", 0.0, 0.75, 0.1734], ["Si", 0.25, 0.5, 0.1734], ["Si", 0.5, 0.25, 0.1734], ["Si", 0.75, 0.0, 0.1734], ["Si", 0.5, 0.75, 0.1734], ["Si", 0.75, 0.5, 0.1734], ["Si", 0.125, 0.125, 0.1301], ["Si", 0.375, 0.375, 0.1301], ["Si", 0.125, 0.625, 0.1301], ["Si", 0.375, 0.875, 0.1301], ["Si", 0.625, 0.125, 0.1301], ["Si", 0.875, 0.375, 0.1301], ["Si", 0.625, 0.625, 0.1301], ["Si", 0.875, 0.875, 0.1301], ["Si", 0.9999, 0.9995, 0.0846], ["Si", 0.2507, 0.252, 0.0885], ["Si", 0.993, 0.5043, 0.0888], ["Si", 0.254, 0.7528, 0.0845], ["Si", 0.5018, 0.9962, 0.086], ["Si", 0.7499, 0.2543, 0.0845], ["Si", 0.4997, 0.5014, 0.0849], ["Si", 0.7491, 0.7552, 0.0858], ["Si", 0.1232, 0.3829, 0.0494], ["Si", 0.3754, 0.1266, 0.0456], ["Si", 0.1289, 0.8776, 0.0395], ["Si", 0.3806, 0.6287, 0.0397], ["Si", 0.6287, 0.3849, 0.039], ["Si", 0.8767, 0.1286, 0.0406], ["Si", 0.6272, 0.8765, 0.0392], ["Si", 0.8781, 0.6318, 0.0437], ["Si", 0.0218, 0.2496, 0.0031], ["Si", 0.2321, 0.0325, 0.9992], ["Si", 0.0252, 0.7268, 0.999], ["Si", 0.2283, 0.5147, 0.0035], ["Si", 0.5142, 0.2335, 0.0019], ["Si", 0.7319, 0.0269, 0.9965], ["Si", 0.5244, 0.7331, 0.9934], ["Si", 0.7408, 0.5353, 0.9962], ["O", 0.4313, 0.4173, 0.8105], ["O", 0.9826, 0.9171, 0.8627], ["O", 0.9557, 0.4808, 0.5716], ["Al", 0.8113, 0.2637, 0.7339], ["Sm", 0.6897, 0.2601, 0.6295], ["O", 0.8129, 0.4996, 0.9511], ["O", 0.5038, 0.0042, 0.7558], ["O", 0.2305, 0.7677, 0.6587], ["O", 0.7579, 0.9222, 0.8093], ["O", 0.0957, 0.5063, 0.9047], ["Sm", 0.8509, 0.8509, 0.9083], ["Al", 0.2896, 0.9175, 0.6674], ["O", 0.7103, 0.7395, 0.4771], ["O", 0.5718, 0.5109, 0.4724], ["Sm", 0.852, 0.0046, 0.6736], ["Sm", 0.5546, 0.8283, 0.7177], ["Sm", 0.9054, 0.0769, 0.8227], ["O", 0.7231, 0.2263, 0.4783], ["Sm", 0.3811, 0.3862, 0.5846], ["O", 0.9481, 0.9272, 0.7269], ["O", 0.9589, 0.7753, 0.9568], ["O", 0.9111, 0.76, 0.534], ["O", 0.5178, 0.0499, 0.8869], ["O", 0.0184, 0.2635, 0.5331], ["Sm", 0.5891, 0.9079, 0.6188], ["Sm", 0.9813, 0.5309, 0.7225], ["Al", 0.0717, 0.3643, 0.5725], ["O", 0.1238, 0.0726, 0.7799], ["O", 0.1885, 0.5706, 0.8298], ["O", 0.1357, 0.5402, 0.6564], ["Sm", 0.3228, 0.9425, 0.7847], ["Sm", 0.8317, 0.3905, 0.5193], ["Sm", 0.6842, 0.1043, 0.5355], ["O", 0.7212, 0.5626, 0.5409], ["Sm", 0.0999, 0.6195, 0.5306], ["Al", 0.2169, 0.6035, 0.8855], ["O", 0.9322, 0.217, 0.7674], ["Sm", 0.7904, 0.7284, 0.7988], ["O", 0.2425, 0.037, 0.6309], ["O", 0.7761, 0.8219, 0.6374], ["O", 0.6308, 0.1405, 0.9878], ["Al", 0.1602, 0.3853, 0.6629], ["O", 0.2857, 0.3145, 0.8733], ["O", 0.2253, 0.2203, 0.4791], ["Sm", 0.0124, 0.9292, 0.5632], ["O", 0.2887, 0.0264, 0.9514], ["O", 0.2026, 0.4563, 0.5609], ["Sm", 0.0719, 0.3932, 0.8433], ["O", 0.198, 0.7179, 0.4821], ["O", 0.2725, 0.4257, 0.9661], ["O", 0.3661, 0.8719, 0.4501], ["O", 0.6741, 0.0771, 0.606], ["O", 0.0833, 0.3578, 0.7107], ["O", 0.471, 0.7962, 0.9516], ["O", 0.7305, 0.7243, 0.7282], ["Al", 0.1222, 0.6622, 0.7896], ["O", 0.9633, 0.625, 0.7863], ["O", 0.4827, 0.7108, 0.5206], ["O", 0.6557, 0.8696, 0.5474], ["Al", 0.5013, 0.8673, 0.5261], ["Al", 0.4509, 0.3388, 0.6863], ["O", 0.6648, 0.9894, 0.6944], ["Sm", 0.6047, 0.4178, 0.7655], ["O", 0.7465, 0.5759, 0.6505], ["Al", 0.1337, 0.8683, 0.8558], ["O", 0.3212, 0.3857, 0.6568], ["O", 0.7645, 0.9988, 0.9469], ["O", 0.7404, 0.1412, 0.854], ["Al", 0.7982, 0.7118, 0.6781], ["O", 0.9957, 0.3169, 0.9575], ["Al", 0.5888, 0.5496, 0.6571], ["O", 0.1328, 0.1498, 0.9891], ["O", 0.6325, 0.5797, 0.8119], ["O", 0.7991, 0.4244, 0.7398], ["O", 0.1071, 0.2818, 0.6223], ["O", 0.8484, 0.9964, 0.5302], ["O", 0.4091, 0.2995, 0.7376], ["O", 0.6331, 0.6314, 0.979], ["Al", 0.5792, 0.1089, 0.719], ["O", 0.0614, 0.1948, 0.8546], ["O", 0.1258, 0.6181, 0.9869], ["Sm", 0.716, 0.5187, 0.8806], ["Al", 0.9566, 0.4468, 0.9273], ["Sm", 0.4375, 0.6529, 0.8179], ["Al", 0.0909, 0.9874, 0.7325], ["Sm", 0.6338, 0.1827, 0.9115], ["O", 0.8651, 0.375, 0.443], ["O", 0.0594, 0.7323, 0.5924], ["O", 0.1746, 0.0522, 0.5486], ["O", 0.7802, 0.703, 0.8711], ["O", 0.8208, 0.2096, 0.6813], ["O", 0.1606, 0.813, 0.8031], ["Sm", 0.384, 0.9064, 0.9025], ["Al", 0.0847, 0.228, 0.7464], ["O", 0.378, 0.5624, 0.8814], ["O", 0.9985, 0.5188, 0.4825], ["O", 0.5713, 0.3718, 0.8844], ["O", 0.4459, 0.9237, 0.6673], ["O", 0.039, 0.0386, 0.477], ["Sm", 0.2636, 0.2489, 0.9372], ["Al", 0.1969, 0.1407, 0.8296], ["O", 0.54, 0.2092, 0.6761], ["O", 0.5341, 0.9892, 0.4866], ["O", 0.511, 0.6893, 0.6615], ["O", 0.6647, 0.2107, 0.7549], ["Al", 0.1057, 0.1236, 0.6417], ["Al", 0.0944, 0.6917, 0.6446], ["Sm", 0.5942, 0.027, 0.8219], ["O", 0.4593, 0.2525, 0.9542], ["O", 0.3818, 0.3759, 0.4487], ["Al", 0.3432, 0.2959, 0.7866], ["O", 0.8874, 0.4193, 0.8763], ["O", 0.526, 0.4801, 0.7046], ["O", 0.3528, 0.1465, 0.8083], ["Al", 0.4197, 0.4085, 0.868], ["O", 0.4544, 0.8486, 0.8333], ["O", 0.9573, 0.6861, 0.6759], ["Al", 0.1122, 0.1507, 0.5084], ["Sm", 0.3242, 0.6226, 0.6977], ["Sm", 0.8413, 0.6427, 0.5882], ["O", 0.0909, 0.1241, 0.6987], ["O", 0.2119, 0.7653, 0.8902], ["Al", 0.6125, 0.6295, 0.5063], ["O", 0.2363, 0.9318, 0.7202], ["O", 0.4091, 0.724, 0.7526], ["O", 0.3851, 0.2031, 0.5746], ["O", 0.1685, 0.6054, 0.7404], ["O", 0.9888, 0.0315, 0.6216], ["Al", 0.3154, 0.0597, 0.5781], ["O", 0.8651, 0.8799, 0.4514], ["O", 0.425, 0.9423, 0.5687], ["Al", 0.7921, 0.8505, 0.5133], ["O", 0.7349, 0.2816, 0.5632], ["O", 0.2346, 0.9956, 0.8553], ["O", 0.1792, 0.3028, 0.7876], ["O", 0.5476, 0.4229, 0.6244]]}, "structure_after_r2scan": {"lattice_angstrom": [[10.88, 0.0, 0.0], [0.0, 10.88, 0.0], [0.0, 0.0, 31.37]], "sites_fractional": [["Si", 0.98, 0.974, 0.4351], ["Si", 0.2779, 0.2739, 0.433], ["Si", 0.9741, 0.4721, 0.4311], ["Si", 0.2603, 0.7639, 0.436], ["Si", 0.4776, 0.9647, 0.4383], ["Si", 0.761, 0.256, 0.4288], ["Si", 0.4895, 0.469, 0.4303], ["Si", 0.768, 0.7706, 0.428], ["Si", 0.1279, 0.3735, 0.3908], ["Si", 0.3795, 0.1204, 0.3942], ["Si", 0.1223, 0.8696, 0.3913], ["Si", 0.3751, 0.6225, 0.3938], ["Si", 0.622, 0.3641, 0.3857], ["Si", 0.8783, 0.117, 0.3904], ["Si", 0.6201, 0.8756, 0.3894], ["Si", 0.8749, 0.6213, 0.3895], ["Si", 0.0015, 0.2474, 0.3473], ["Si", 0.2486, 0.9995, 0.3487], ["Si", 0.9999, 0.7481, 0.3465], ["Si", 0.2502, 0.5023, 0.3476], ["Si", 0.4954, 0.2404, 0.3455], ["Si", 0.7481, 0.9998, 0.3465], ["Si", 0.4968, 0.7455, 0.3472], ["Si", 0.7469, 0.4985, 0.346], ["Si", 0.125, 0.125, 0.3035], ["Si", 0.375, 0.375, 0.3035], ["Si", 0.125, 0.625, 0.3035], ["Si", 0.375, 0.875, 0.3035], ["Si", 0.625, 0.125, 0.3035], ["Si", 0.875, 0.375, 0.3035], ["Si", 0.625, 0.625, 0.3035], ["Si", 0.875, 0.875, 0.3035], ["Si", 0.0, 0.0, 0.2601], ["Si", 0.25, 0.25, 0.2601], ["Si", 0.0, 0.5, 0.2601], ["Si", 0.25, 0.75, 0.2601], ["Si", 0.5, 0.0, 0.2601], ["Si", 0.75, 0.25, 0.2601], ["Si", 0.5, 0.5, 0.2601], ["Si", 0.75, 0.75, 0.2601], ["Si", 0.125, 0.375, 0.2168], ["Si", 0.375, 0.125, 0.2168], ["Si", 0.125, 0.875, 0.2168], ["Si", 0.375, 0.625, 0.2168], ["Si", 0.625, 0.375, 0.2168], ["Si", 0.875, 0.125, 0.2168], ["Si", 0.625, 0.875, 0.2168], ["Si", 0.875, 0.625, 0.2168], ["Si", 0.0, 0.25, 0.1734], ["Si", 0.25, 0.0, 0.1734], ["Si", 0.0, 0.75, 0.1734], ["Si", 0.25, 0.5, 0.1734], ["Si", 0.5, 0.25, 0.1734], ["Si", 0.75, 0.0, 0.1734], ["Si", 0.5, 0.75, 0.1734], ["Si", 0.75, 0.5, 0.1734], ["Si", 0.125, 0.125, 0.1301], ["Si", 0.375, 0.375, 0.1301], ["Si", 0.125, 0.625, 0.1301], ["Si", 0.375, 0.875, 0.1301], ["Si", 0.625, 0.125, 0.1301], ["Si", 0.875, 0.375, 0.1301], ["Si", 0.625, 0.625, 0.1301], ["Si", 0.875, 0.875, 0.1301], ["Si", 0.9991, 0.9995, 0.0862], ["Si", 0.2492, 0.2543, 0.0878], ["Si", 0.9964, 0.503, 0.0877], ["Si", 0.2523, 0.7532, 0.0853], ["Si", 0.5015, 0.9953, 0.0867], ["Si", 0.746, 0.2552, 0.087], ["Si", 0.4975, 0.5019, 0.0858], ["Si", 0.7482, 0.7549, 0.0866], ["Si", 0.126, 0.3839, 0.045], ["Si", 0.375, 0.1244, 0.0471], ["Si", 0.126, 0.8789, 0.0413], ["Si", 0.379, 0.6299, 0.0407], ["Si", 0.6246, 0.3797, 0.0415], ["Si", 0.8667, 0.1258, 0.045], ["Si", 0.6253, 0.875, 0.04], ["Si", 0.8763, 0.632, 0.0446], ["Si", 0.01, 0.2384, 0.0069], ["Si", 0.2308, 0.0316, 0.0015], ["Si", 0.0144, 0.7377, 0.9998], ["Si", 0.2265, 0.5352, 0.9985], ["Si", 0.5067, 0.2355, 0.0029], ["Si", 0.7225, 0.032, 0.9999], ["Si", 0.529, 0.7242, 0.996], ["Si", 0.7407, 0.5244, 0.0007], ["O", 0.4282, 0.3701, 0.8105], ["O", 0.991, 0.8523, 0.8536], ["O", 0.9595, 0.4635, 0.571], ["Al", 0.8197, 0.2481, 0.738], ["Sm", 0.7112, 0.2598, 0.6312], ["O", 0.8084, 0.4781, 0.9561], ["O", 0.5035, 0.996, 0.7569], ["O", 0.2419, 0.755, 0.6486], ["O", 0.7175, 0.8605, 0.7942], ["O", 0.0847, 0.4446, 0.903], ["Sm", 0.8422, 0.8581, 0.9048], ["Al", 0.2935, 0.9012, 0.6644], ["O", 0.7064, 0.7353, 0.4751], ["O", 0.5784, 0.5012, 0.47], ["Sm", 0.8562, 0.9948, 0.671], ["Sm", 0.5925, 0.8147, 0.7299], ["Sm", 0.9439, 0.0248, 0.8107], ["O", 0.7204, 0.2168, 0.4765], ["Sm", 0.3996, 0.3661, 0.5817], ["O", 0.9414, 0.9323, 0.7352], ["O", 0.954, 0.7865, 0.9568], ["O", 0.909, 0.7494, 0.5302], ["O", 0.5469, 0.04, 0.8919], ["O", 0.0184, 0.2466, 0.532], ["Sm", 0.5914, 0.893, 0.6251], ["Sm", 0.9868, 0.5133, 0.7218], ["Al", 0.0749, 0.3476, 0.5706], ["O", 0.1347, 0.0513, 0.7735], ["O", 0.2041, 0.5255, 0.8366], ["O", 0.1566, 0.5263, 0.654], ["Sm", 0.3186, 0.924, 0.7824], ["Sm", 0.8268, 0.3817, 0.5166], ["Sm", 0.6665, 0.0963, 0.537], ["O", 0.7182, 0.5562, 0.5395], ["Sm", 0.1138, 0.6028, 0.528], ["Al", 0.2328, 0.5499, 0.896], ["O", 0.9479, 0.2138, 0.7701], ["Sm", 0.7983, 0.6793, 0.8057], ["O", 0.2573, 0.0292, 0.6294], ["O", 0.7799, 0.8, 0.6404], ["O", 0.6201, 0.1421, 0.9842], ["Al", 0.1702, 0.3693, 0.6599], ["O", 0.2986, 0.2543, 0.8782], ["O", 0.2241, 0.2198, 0.4763], ["Sm", 0.0185, 0.9205, 0.5546], ["O", 0.281, 0.0243, 0.9531], ["O", 0.2113, 0.431, 0.5592], ["Sm", 0.0425, 0.3673, 0.8341], ["O", 0.1972, 0.721, 0.4799], ["O", 0.2656, 0.4891, 0.9506], ["O", 0.3631, 0.8705, 0.4467], ["O", 0.7029, 0.0629, 0.6103], ["O", 0.0853, 0.338, 0.7055], ["O", 0.4807, 0.7809, 0.9524], ["O", 0.7663, 0.6795, 0.7306], ["Al", 0.1411, 0.6149, 0.7951], ["O", 0.9846, 0.5671, 0.7942], ["O", 0.4778, 0.6959, 0.5178], ["O", 0.6556, 0.8453, 0.5498], ["Al", 0.5034, 0.8489, 0.5277], ["Al", 0.4576, 0.3192, 0.6856], ["O", 0.6655, 0.9823, 0.6956], ["Sm", 0.6042, 0.3984, 0.7705], ["O", 0.7603, 0.5435, 0.6533], ["Al", 0.1489, 0.8187, 0.8592], ["O", 0.3269, 0.3425, 0.6541], ["O", 0.7781, 0.0024, 0.9532], ["O", 0.7872, 0.048, 0.8591], ["Al", 0.811, 0.6849, 0.6779], ["O", 0.9809, 0.29, 0.9588], ["Al", 0.6004, 0.5319, 0.663], ["O", 0.1229, 0.1407, 0.9937], ["O", 0.6226, 0.5588, 0.8186], ["O", 0.8026, 0.4072, 0.745], ["O", 0.1096, 0.2665, 0.6197], ["O", 0.838, 0.9867, 0.5279], ["O", 0.4273, 0.249, 0.7362], ["O", 0.6326, 0.6172, 0.9808], ["Al", 0.5759, 0.103, 0.7216], ["O", 0.0708, 0.1676, 0.8522], ["O", 0.1176, 0.6331, 0.9877], ["Sm", 0.6698, 0.5119, 0.8933], ["Al", 0.9355, 0.4134, 0.926], ["Sm", 0.4172, 0.6454, 0.8261], ["Al", 0.0921, 0.971, 0.7275], ["Sm", 0.6942, 0.1645, 0.9094], ["O", 0.8622, 0.3691, 0.4398], ["O", 0.061, 0.7146, 0.5884], ["O", 0.1917, 0.052, 0.5461], ["O", 0.764, 0.6876, 0.8779], ["O", 0.8373, 0.1992, 0.6853], ["O", 0.1932, 0.7625, 0.8081], ["Sm", 0.3951, 0.9083, 0.9073], ["Al", 0.0941, 0.2121, 0.743], ["O", 0.4063, 0.5085, 0.8836], ["O", 0.9997, 0.5072, 0.4803], ["O", 0.5807, 0.3198, 0.88], ["O", 0.4458, 0.8965, 0.675], ["O", 0.0431, 0.0227, 0.479], ["Sm", 0.2253, 0.2789, 0.9428], ["Al", 0.2264, 0.1243, 0.85], ["O", 0.5603, 0.1995, 0.6755], ["O", 0.5318, 0.9724, 0.4878], ["O", 0.5429, 0.6793, 0.6676], ["O", 0.6774, 0.1876, 0.7592], ["Al", 0.1146, 0.109, 0.6377], ["Al", 0.1065, 0.6739, 0.6396], ["Sm", 0.6002, 0.0028, 0.8228], ["O", 0.4212, 0.2802, 0.9642], ["O", 0.3808, 0.3764, 0.4478], ["Al", 0.3424, 0.2589, 0.7827], ["O", 0.8471, 0.3834, 0.8802], ["O", 0.5168, 0.4636, 0.708], ["O", 0.3497, 0.1198, 0.8117], ["Al", 0.4283, 0.3534, 0.8666], ["O", 0.4557, 0.8441, 0.8377], ["O", 0.9722, 0.6715, 0.6723], ["Al", 0.1194, 0.1436, 0.5063], ["Sm", 0.3377, 0.6319, 0.699], ["Sm", 0.8457, 0.6361, 0.5869], ["O", 0.0951, 0.1046, 0.6942], ["O", 0.2337, 0.7161, 0.8922], ["Al", 0.6121, 0.6212, 0.504], ["O", 0.2222, 0.89, 0.7151], ["O", 0.4203, 0.7184, 0.7573], ["O", 0.423, 0.1764, 0.5705], ["O", 0.1808, 0.5803, 0.7427], ["O", 0.0016, 0.0131, 0.6177], ["Al", 0.3287, 0.047, 0.5762], ["O", 0.8672, 0.8737, 0.4491], ["O", 0.4284, 0.9209, 0.5707], ["Al", 0.7857, 0.8396, 0.5134], ["O", 0.7119, 0.2816, 0.5616], ["O", 0.2285, 0.9624, 0.8609], ["O", 0.1863, 0.2954, 0.7802], ["O", 0.5496, 0.412, 0.6296]]}, "definitions": "The barrier for holes is the channel's valence edge less the insulator's, and that for electrons is the insulator's conduction edge less the channel's. By our own rule, the glass's valence edge passes over one filled level for every 20 anions, which in oxides usually puts it 0.2 to 0.7 eV under the highest, and with nitrogen can put it further. Its conduction edge passes over up to as many empty levels that are spread over fewer than ten atoms.", "run_times": ["r²SCAN and HSE06 on the channel's crystal in our DFT code (8 atoms): 26 s on 16 vCPUs (Intel Xeon).", "melt, quench and vibrations of the glass with PET-MAD, 6 runs (105 atoms): 2,243 to 2,611 s each on 4 vCPUs (AMD EPYC).", "r²SCAN relaxation of the glass in our DFT code, 6 runs (105 atoms): 200 to 678 s each on 16 vCPUs (AMD EPYC, Intel Xeon).", "levels of the glass in our DFT code, once with HSE06 and twice with dielectric-dependent PBE0, 6 runs (105 atoms): 163 to 250 s each on 16 vCPUs (AMD EPYC).", "melt and quench of the insulator on the channel with PET-MAD, 10 runs (224 atoms): 530 to 1,203 s each on 16 vCPUs (AMD EPYC, Intel Xeon).", "r²SCAN relaxation of the stack in our DFT code, 10 runs (224 atoms): 123 to 314 s each on 16 vCPUs (AMD EPYC, Intel Xeon)."]}